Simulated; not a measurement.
{"formula": "ZnMn2O6", "space_group": "P-31m", "property": "phonon spectrum", "method": {"name": "harmonic phonons by finite displacements in r²SCAN+U", "program": "The DFT code for the forces and phonopy 4.13 for the interpolation, with our own scripts for the force constants and sums", "known_error": "In our tests on crystals that r²SCAN makes magnetic metals, the highest optical frequency at Γ, without any longitudinal shift, was typically 4% from the measured one and at worst 19% (12 crystals), but it gave a stable ferromagnet (hcp Co) a large imaginary mode in two programs."}, "notes": ["The force constants are from frozen waves at 4 distinct wavevectors, on a superlattice that is at least 8 Å across.", "The electrons are smeared by 0.15 eV, which weakens any anomaly that comes from the Fermi surface.", "On a superlattice under 10 Å across the displacements may be off by 5% or more, since it has few of the long waves on which they rest.", "The sums over the modes are given whether or not the crystal survives to each temperature, and leave out anharmonicity, thermal expansion, the electrons' part and the spins' part.", "The k-points can move a metal's low modes far: in our tests a denser mesh raised one by half in one metal, and made a large imaginary one real in another.", "An instability that the Fermi surface causes between the calculated wavevectors could be missed, as could a weak one to a uniform strain.", "The Debye temperature is that of a Debye spectrum with the same mean frequency, and can lie far from the usual one, which rests on the sound waves.", "The dispersion's lines are in the reciprocal axes of the conventional cell, and run from Γ up to the wave that doubles the primitive cell. A point with * is interpolated, which is least sure for the lowest branches, and can make a real mode imaginary. On a superlattice under 10 Å across, a low mode with * can be off by half or more, as one was in our test of HfVGe.", "The remaining notes are on the crystal's structure and ground state.", "r²SCAN+U can choose the wrong magnetic order, or give one to a crystal that really has none."], "caution": "Some of these results are doubtful; see the notes after them.", "structure": {"cell": {"a": 4.905, "c": 4.216}, "sites": [["Zn", "1a", 0, 0, 0], ["Mn", "2d", "1/3", "2/3", 0.5], ["O", "6k", 0.3574, 0, 0.2599]], "relaxed_in": "r²SCAN+U (U = 1.7 eV on Mn)", "starting_structure": "a calculated one from the Open Quantum Materials Database"}, "values": {"has_imaginary_modes": false, "highest_frequency_cm-1": 657, "optical_frequencies_at_gamma_cm-1": [140, 173, 173, 199, 199, 231, 280, 280, 326, 326, 329, 374, 472, 472, 472, 511, 511, 527, 545, 545, 553, 553, 596, 657], "frequencies_at_zone_boundary_cm-1": {"A": [63, 63, 134, 148, 148, 159, 232, 232, 238, 328, 342, 351, 351, 363, 363, 452, 452, 491, 495, 495, 515, 515, 544, 592, 614, 626, 626], "L": [66, 124, 125, 151, 156, 187, 206, 223, 253, 298, 306, 309, 316, 353, 379, 478, 479, 484, 493, 497, 511, 528, 538, 549, 601, 634, 637], "M": [113, 128, 131, 138, 145, 147, 230, 242, 247, 274, 297, 314, 316, 344, 353, 476, 499, 499, 499, 509, 512, 537, 547, 551, 578, 618, 629]}, "dispersion_cm-1": {"(ζ, 0, 0)": {"ζ = 0": [0, 0, 0, 140, 173, 173, 199, 199, 231, 280, 280, 326, 326, 329, 374, 472, 473, 473, 511, 511, 527, 545, 545, 553, 553, 596, 657], "ζ = 1/4*": [52, 81, 131, 136, 164, 172, 191, 221, 232, 293, 299, 314, 314, 334, 363, 472, 486, 487, 506, 509, 520, 541, 546, 560, 565, 598, 649], "ζ = 1/2": [113, 128, 131, 138, 145, 147, 230, 242, 247, 274, 297, 314, 316, 344, 353, 476, 499, 499, 499, 509, 512, 537, 547, 551, 578, 618, 629]}, "(ζ, ζ, 0)": {"ζ = 0": [0, 0, 0, 140, 173, 173, 199, 199, 231, 280, 280, 326, 326, 329, 374, 472, 473, 473, 511, 511, 527, 545, 545, 553, 553, 596, 657], "ζ = 1/3*": [134, 138, 138, 149, 151, 151, 201, 243, 243, 289, 289, 325, 325, 326, 361, 472, 497, 500, 500, 515, 515, 527, 527, 573, 589, 620, 620], "ζ = 1/2": [113, 128, 131, 138, 145, 147, 230, 242, 247, 274, 297, 314, 316, 344, 353, 476, 499, 499, 499, 509, 512, 537, 547, 551, 578, 618, 629]}, "(0, 0, ζ)": {"ζ = 0": [0, 0, 0, 140, 173, 173, 199, 199, 231, 280, 280, 326, 326, 329, 374, 472, 473, 473, 511, 511, 527, 545, 545, 553, 553, 596, 657], "ζ = 1/4*": [37, 37, 101, 142, 150, 150, 235, 236, 236, 295, 295, 331, 357, 357, 358, 461, 461, 481, 507, 507, 517, 517, 532, 594, 601, 601, 638], "ζ = 1/2": [63, 63, 134, 148, 148, 159, 232, 232, 238, 328, 342, 351, 351, 363, 363, 452, 452, 491, 495, 495, 515, 515, 544, 592, 614, 626, 626]}}, "density_of_states": {"bin_width_cm-1": 40, "percent_of_modes": [0, 2, 5, 11, 6, 6, 4, 11, 7, 3, 0, 5, 17, 10, 3, 8, 1]}, "mean_frequency_cm-1": 365, "mean_frequency_by_element_cm-1": {"Zn": 149, "Mn": 275, "O": 431}, "debye_temperature_of_the_mean_frequency_K": 700, "widest_gap_cm-1": 45, "branch_groups": [{"branches": 15, "range_cm-1": [0, 407], "kinetic_energy_percent": {"O": 46, "Mn": 34, "Zn": 20}}, {"branches": 12, "range_cm-1": [452, 657], "kinetic_energy_percent": {"O": 92}}], "zero_point_energy_meV_per_atom": 67.9, "vibrational_free_energy_meV_per_atom": {"50 K": 68, "100 K": 67, "200 K": 59, "298 K": 44, "600 K": -37, "1000 K": -201}, "vibrational_entropy_J_per_K_mol_atoms": {"50 K": 0.9, "100 K": 3.9, "200 K": 11.2, "298 K": 17.9, "600 K": 32.9, "1000 K": 45.0}, "isochoric_heat_capacity_J_per_K_mol_atoms": {"50 K": 2.2, "100 K": 6.8, "200 K": 14.6, "298 K": 18.9, "600 K": 23.1, "1000 K": 24.3}, "isochoric_specific_heat_at_298_K_J_per_g_K": 0.628, "mean_on_site_force_constant_N_per_m": {"Zn": 98, "Mn": 298, "O": 197}, "rms_displacement_along_one_axis_at_298_K_Å": {"Zn": 0.085, "Mn": 0.072, "O": 0.085}, "rms_displacement_along_one_axis_at_0_K_Å": {"Zn": 0.044, "Mn": 0.039, "O": 0.056}, "rms_displacement_by_axis_at_298_K_Å": {"Zn": {"c": 0.089, "perpendicular to c": 0.083}, "Mn": {"c": 0.073, "perpendicular to c": 0.072}, "O": {"c": 0.093, "perpendicular to c": 0.08}}}, "ground_state": {"method": "r²SCAN+U", "program": "dft", "energy_above_hull_meV_per_atom": 182, "magnetic_order": "ferromagnetic"}, "notes_on_the_results": {"notes": ["The zone's boundary is listed only where a wave doubles the cell. The softest mode there has 66% of its kinetic energy on Mn and 34% on O, and moves the atoms mostly perpendicular to c. Mn moves furthest.", "It's calculated as a metal, without LO–TO splitting, so if the real crystal has a gap, the top of each band of modes may be too low.", "The forces are those of its calculated ferromagnetic order at 0 K.", "The remaining notes are on the crystal's structure and ground state.", "The crystal comes out as a metal with its U, which suits insulators: a U favours moments, and an order of charges or orbitals that would open a gap can be missed."]}, "run_times": {"this_property": ["r²SCAN+U single point (9 atoms, 768 k-points, spin-polarised): 27 s on 4 vCPUs (AMD EPYC).", "r²SCAN+U single point, 28 runs (spin-polarised): from 30 s (9 atoms, 768 k-points) to 86 s (18 atoms, 384 k-points) on 16 vCPUs (AMD EPYC), summing to 26 min.", "phonopy, phonon spectrum and thermal properties from given force constants (9 atoms): 2 s on 4 vCPUs (AMD EPYC).", "phonopy, phonon density of states from given force constants (9 atoms): 2 s on 4 vCPUs (AMD EPYC).", "phonopy, phonon dispersion from given force constants (9 atoms): 1 s on 4 vCPUs (AMD EPYC).", "Together these used 6.9 vCPU-hours."]}}